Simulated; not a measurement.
{"formula": "BaZnO2", "space_group": "P3_121", "property": "self-trapping of a carrier as a small polaron", "of": {"carrier": "electron"}, "method": {"name": "r²SCAN supercell at one k-point, searched from several distortions in PBEsol, with the carrier's self-interaction avoided by taking its energy from an orbital of the distorted, neutral cell and its forces from a run with a twentieth of it, and corrected for the cell's size", "program": "VASP 6.6.1, with our DFT code for the permittivities, and pydefect 0.10.1 for the correction", "known_error": "In 34 cases in oxides and halides, of which only three were free holes, it agreed with measurement on whether a carrier traps itself."}, "notes": ["A starting distortion around a single atom was calculated for Ba and Zn, and for no other element.", "The remaining notes are on the crystal's structure and ground state.", "The gap in r²SCAN is typically 20 to 30% too narrow, by our tests."], "values": {"trapping_energy_eV": 0.0}, "structure": {"cell": {"a": 5.88, "c": 6.729}, "sites": [["Ba", "3a", 0.3458, 0, "1/3"], ["Zn", "3b", 0.4162, 0, "5/6"], ["O", "6c", 0.1269, 0.7035, 0.9592]], "relaxed_in": "r²SCAN", "starting_structure": "a measured one from the Crystallography Open Database"}, "ground_state": {"method": "r²SCAN", "program": "our DFT code", "energy_above_hull_meV_per_atom": 0, "magnetic_order": "none"}, "notes_on_the_results": {"notes": ["The supercell has 72 atoms, and its images lie 10.2 Å apart. In that cell, at one mean-value k-point, away from Γ, VASP relaxed three starting distortions with PBEsol, in which none bound the electron, and then the likeliest of them with r²SCAN. In r²SCAN, at that k-point, the undistorted cell's lowest empty orbital is 44% on O, 37% on Zn and 19% on Ba, counting only what lies within spheres about the atoms, which would miss much of it if it is s-like.", "No self-trapped electron was found. Held on and around one Zn (one with 4 O neighbours), it costs 0.37 eV more than a free electron at the conduction-band bottom, and is on the verge of spreading out. So the trapping energy is given as 0. A large polaron, wider than the cell, isn't ruled out."]}, "run_times": {"this_property": ["Our DFT code, r²SCAN single point (12 atoms, 4×4×4 k-mesh): 11 s on 4 vCPUs (Intel Xeon Platinum 8488C).", "Our DFT code, r²SCAN DFPT Γ-point phonons, permittivity and Born charges with their ground state (12 atoms, 100 k-points, 100-point k-mesh for the density and further k-points of its own for the field's response): 86 s on 4 vCPUs (AMD EPYC 9R45).", "pydefect, finite-size charge corrections: 4 s on 4 vCPUs (AMD EPYC)."]}}